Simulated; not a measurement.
{"formula": "RuW2Te4", "space_group": "P1", "property": "Mössbauer parameters", "of": {"nucleus": "99Ru"}, "method": {"name": "r²SCAN+rVV10", "program": "dft", "known_error": "In our tests its isomer shifts missed 11 measured ones by 0.06 mm/s on average, of a range of 1.9."}, "notes": ["The parameters are for atoms at rest. Velocities are for the γ ray of 89.4 keV. The coupling is eQVzz, for the excited level's tabulated quadrupole moment Q of +231 mb (Stone, IAEA, INDC(NDS)-0833, 2021). A site's number counts its element's sites in the structure's order.", "The isomer shift is against Ru metal, from the density at the nucleus by a straight line that is fitted to the measured shifts of 11 sites. Four of those are complex ions, which we calculated in salts of our own choice. We haven't compared this nucleus's calculated couplings with measured ones.", "Spin–orbit coupling is left out, which can move the gradients at and beside W and Te. In our tests it moved some heavy elements' by next to nothing, and Bi's in Bi₂Se₃ by over half.", "Where the asymmetry is near 1, the signs and Vzz's axis say little.", "The remaining notes are on the crystal's structure and ground state.", "The ground state's two gaps alone don't show whether spin–orbit coupling has inverted the bands.", "With spin–orbit coupling a gap in r²SCAN+rVV10 is usually too narrow, unless the bands are inverted, so it needn't be nearer the real one than the gap without."], "caution": "The crystal's structure or ground state is in some doubt; see the notes after the results.", "structure": {"cell": {"a": 7.042, "b": 7.111, "c": 7.123, "alpha": 92.56, "beta": 93.6, "gamma": 94.99}, "sites": [["Ru", "1a", 0, 0, 0], ["Ru", "1a", 0.1301, 0.6908, 0.1634], ["W", "1a", 0.0855, 0.4944, 0.8189], ["W", "1a", 0.2968, 0.8284, 0.8624], ["W", "1a", 0.7926, 0.6523, 0.9497], ["W", "1a", 0.9597, 0.7901, 0.6588], ["Te", "1a", 0.1669, 0.1304, 0.6859], ["Te", "1a", 0.2852, 0.6262, 0.522], ["Te", "1a", 0.3313, 0.0261, 0.2001], ["Te", "1a", 0.4209, 0.5043, 0.0366], ["Te", "1a", 0.6677, 0.9785, 0.7845], ["Te", "1a", 0.7413, 0.4475, 0.6141], ["Te", "1a", 0.8228, 0.8528, 0.2856], ["Te", "1a", 0.9186, 0.3529, 0.1458]], "relaxed_in": "r²SCAN+rVV10", "starting_structure": "a guess, made by putting other elements into another crystal's structure, and relaxing or resizing it with learned potentials"}, "values": {"sites": {"Ru1": {"isomer_shift_mm_per_s": -0.47, "quadrupole_coupling_mm_per_s": 0.43, "Vzz_1e21_V_per_m2": 5.58, "asymmetry": 0.87, "Vzz_axis": "towards a neighbouring Ru"}, "Ru2": {"isomer_shift_mm_per_s": -0.44, "quadrupole_coupling_mm_per_s": -0.45, "Vzz_1e21_V_per_m2": -5.79, "asymmetry": 0.54, "Vzz_axis": "at 43° to its shortest bond (to Te)"}}, "mean_isomer_shift_mm_per_s": -0.45}, "ground_state": {"method": "r²SCAN+rVV10", "program": "dft", "energy_above_hull_meV_per_atom": 56, "magnetic_order": "none"}, "notes_on_the_results": {"notes": ["By Löwdin's projections, Ru1's d orbitals hold 7.36 electrons, and dxy + dx²−y² − (dxz + dyz)/2 − dz² is +0.12, with z along the axis of Vzz; Ru2's d orbitals hold 7.35 electrons, and dxy + dx²−y² − (dxz + dyz)/2 − dz² is −0.13, with z along the axis of Vzz. These counts move charge from anions to cations, so they compare only between sites with like neighbours, and to about 0.03 electron. A positive imbalance makes Vzz more positive, but uneven p orbitals, which aren't counted, often outweigh it.", "The remaining notes are on the crystal's structure and ground state.", "In r²SCAN+rVV10, a gap as narrow as this crystal's is often half the real one, or less."]}, "run_times": {"this_property": ["r²SCAN+rVV10 single point with electric field gradients (14 atoms, 120 k-points): 46 s on 16 vCPUs (AMD EPYC).", "r²SCAN+rVV10 single point (14 atoms, 120 k-points): 60 s on 16 vCPUs (AMD EPYC).", "Together these used 28 vCPU-minutes."]}}